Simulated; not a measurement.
{"formula": "Cs3YU2Te6", "space_group": "C2/m", "property": "electric field gradients and quadrupole couplings", "method": {"name": "r²SCAN+rVV10", "program": "dft", "known_error": "In our tests on 74 crystals, none a known magnet or with a U, 83 quadrupole couplings lay typically 10% from the measured ones, but small ones can be far off, and in four salts with nearly degenerate d orbitals Fe's Mössbauer splittings were mostly 1.6 to 3 times too large."}, "notes": ["The gradients are for atoms at rest. Vzz is the tensor's principal value of largest size. A coupling is the size of eQVzz/h, for the isotope's tabulated quadrupole moment Q (Stone, IAEA, INDC(NDS)-0833, 2021). A site's number counts its element's sites in the structure's order.", "Spin–orbit coupling is left out, which can move the gradients at and beside U and Te. In our tests it moved some heavy elements' by next to nothing, and Bi's in Bi₂Se₃ by over half.", "The gradients are those of the magnetic state, whose order, uneven filling of the orbitals or slight distortion can give a site a gradient or an asymmetry that the structure's symmetry forbids. Where it makes a site's atoms differ, the largest is given. An NQR line leaves out the hyperfine field of that order, which would split it.", "The remaining notes are on the crystal's structure and ground state.", "A partly filled 5f shell has several states in r²SCAN, and a calculation can end in one that is up to 0.1 eV per atom above the lowest, with another gap and another ranking of the magnetic orders.", "The ground state's moments on uranium are the spins alone, without the orbital moments that spin–orbit coupling brings. The real moments on uranium, and their order, may be quite different, or they may vanish.", "With spin–orbit coupling a gap in r²SCAN+rVV10 is usually too narrow, so it needn't be nearer the real one than the gap without.", "r²SCAN+rVV10 can choose the wrong magnetic order, or give one to a crystal that really has none."], "caution": "The crystal's structure or ground state is in some doubt; see the notes after the results.", "values": {"sites": {"Cs1": {"Vzz_1e21_V_per_m2": -9.49, "asymmetry": 0.01, "Vzz_axis": "at 42° to its shortest bond (to Te)", "isotope": "133Cs", "quadrupole_coupling_size_MHz": 0.787, "highest_NQR_line_MHz": 0.169}, "Cs2": {"Vzz_1e21_V_per_m2": -9.44, "asymmetry": 0.01, "Vzz_axis": "at 42° to its shortest bond (to Te)", "isotope": "133Cs", "quadrupole_coupling_size_MHz": 0.783, "highest_NQR_line_MHz": 0.168}, "Y": {"Vzz_1e21_V_per_m2": 0.173, "asymmetry": 0.61}, "U": {"Vzz_1e21_V_per_m2": null}, "Te1": {"Vzz_1e21_V_per_m2": 3.58, "asymmetry": 0.08}, "Te2": {"Vzz_1e21_V_per_m2": 3.51, "asymmetry": 0.01}}}, "structure": {"cell": {"a": 7.962, "b": 13.788, "c": 9.26, "beta": 106.66}, "sites": [["Cs", "2a", 0, 0, 0], ["Cs", "4g", 0, 0.331, 0], ["Y", "2d", 0, 0.5, 0.5], ["U", "4h", 0, 0.1664, 0.5], ["Te", "4i", 0.2393, 0, 0.6958], ["Te", "8j", 0.2279, 0.3369, 0.6945]], "relaxed_in": "r²SCAN+rVV10", "starting_structure": "a calculated one from the Alexandria database"}, "ground_state": {"method": "r²SCAN+rVV10", "program": "dft", "energy_above_hull_meV_per_atom": 0, "magnetic_order": "ferromagnetic", "kind_of_order_is_decided_in_this_method": false}, "notes_on_the_results": {"notes": ["In 10²¹ V/m², Vzz comes out as +2.27 (asymmetry 0.12) at U. That isn't given as a value, since the f shell may be partly filled, and this calculation can't be relied on for which of its orbitals are filled.", "The remaining notes are on the crystal's structure and ground state.", "The magnetic order is undecided, since the lowest states are too close to rank with confidence.", "The gap depends on the order: in r²SCAN+rVV10 and on the same k-points, another state, with opposed spins and no net moment, has a gap that is 0.08 eV wider.", "The magnetic order is in doubt, since the runs that ranked the orders may have filled the orbitals differently.", "In r²SCAN+rVV10, a gap as narrow as this crystal's is often half the real one, or less."]}, "run_times": {"this_property": ["r²SCAN+rVV10 single point with electric field gradients (12 atoms, 100 k-points, spin-polarised): 14 min on 16 vCPUs (Intel Xeon)."]}}